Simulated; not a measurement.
{"formula": "Bi2Pd(SeO3)4", "space_group": "P2_1/c", "property": "band gap", "method": {"name": "HSE06, without phonons or spin–orbit coupling, but for the values that name the coupling", "program": "dft", "known_error": "We have no test on such crystals, and in our tests on nine compounds of Pd, Pt or Ir without moments, none an oxide, fluoride or chloride, HSE06 missed the measured gap by 0.3 eV on average, either way."}, "notes": ["If this gap lies between the filled and the empty d levels of Pd, excitations within that shell can absorb light far below it.", "The change that spin–orbit coupling makes to the gap is from HSE06 made self-consistent with it.", "Coordinates of k are in the reciprocal axes of the conventional cell."], "values": {"band_gap_eV": 3.87, "gap_type": "indirect, but nearly direct", "valence_top_at": "zone-boundary point k = (0.5, 0, 0)", "conduction_bottom_at": "Γ", "least_direct_gap_eV": 3.88, "least_direct_gap_at": "zone-boundary point k = (0.5, 0, 0)", "band_gap_with_spin_orbit_eV": 3.74, "least_direct_gap_with_spin_orbit_eV": 3.77}, "measured": ["Measured: band gap 2.06 eV (powder, diffuse reflectance absorption edge)."], "structure": {"cell": {"a": 10.84, "b": 7.235, "c": 8.133, "beta": 109.7}, "sites": [["Bi", "4e", 0.4063, 0.122, 0.2563], ["Pd", "2a", 0, 0, 0], ["Se", "4e", 0.135, 0.1703, 0.3876], ["Se", "4e", 0.3151, 0.6738, 0.3633], ["O", "4e", 0.0647, 0.119, 0.8201], ["O", "4e", 0.1557, 0.0984, 0.194], ["O", "4e", 0.2963, 0.2178, 0.4802], ["O", "4e", 0.3257, 0.6166, 0.5698], ["O", "4e", 0.4078, 0.5151, 0.3044], ["O", "4e", 0.427, 0.6445, 0.9194]], "relaxed_in": "r²SCAN", "starting_structure": "a calculated one from the Materials Project"}, "ground_state": {"method": "r²SCAN", "program": "dft", "energy_above_hull_meV_per_atom": 0, "band_gap_eV": 2.31, "band_gap_with_spin_orbit_eV": 2.22, "magnetic_order": "none"}, "run_times": {"this_property": ["HSE06 single point with band energies (38 atoms, 18 k-points, bands at 6 k-points): 59 s on 32 vCPUs (AMD EPYC).", "HSE06 single point with band energies (38 atoms, 8 k-points, bands at 2 k-points): 51 s on 16 vCPUs (AMD EPYC).", "HSE06+SOC single point with band energies (38 atoms, 8 k-points, bands at 2 k-points): 15 min on 8 vCPUs (AMD EPYC).", "Together these used 2.8 vCPU-hours."]}}